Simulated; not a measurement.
{"formula": "Ga2SiSe", "space_group": "I-42d", "property": "point defect", "of": {"defect": "Ni on Ga's site"}, "method": {"name": "r²SCAN supercell at one k-point, searched from several starting structures in PBEsol, corrected for its size, and set against HSE06's band edges", "program": "VASP 6.6.1, with our DFT code for the band edges and the permittivity, and pydefect 0.10.1 for the correction", "known_error": "Twenty-nine levels of Ti to Cu, nearly all in tetrahedral semiconductors, were 0.2 eV from measured ones on average, but both in gaps of over 3.5 eV were 0.8 too high; formation energies were 0.5 eV off for Schottky and Frenkel pairs, nearly all in halides, and a like calculation of neutral oxygen vacancies was 0.8 eV off."}, "notes": ["Charges from +1 to −3 were calculated, in a supercell of 48 atoms whose images lie 10.7 Å apart. There, at one mean-value k-point, away from Γ, VASP relaxed 23 defect structures with PBEsol, and then, with r²SCAN, the best at each charge that the defect held. A relaxation stops, often at its first step in the second functional, once it is predicted to gain under 4 meV more in the first or 8 meV in the second, and that gain is counted. One that runs out of steps may have up to 50 meV left. The size correction (after Kumagai and Oba) uses a static permittivity of 14.1 to 14.6 by axis.", "Only the nearest neighbours are listed, so longer bonds may be left out.", "The remaining notes are on the crystal's structure and ground state.", "The gap in r²SCAN is typically 20 to 30% too narrow, by our tests."], "caution": "Some of these results are doubtful; see the notes after them.", "values": {"host_band_gap_eV": 1.75, "stable_charges": [0, -1, -2], "further_charges_may_be_stable": true, "transition_levels": [{"charges": "0/-1", "above_valence_band_eV": 0.78, "below_conduction_band_eV": 0.97}, {"charges": "-1/-2", "above_valence_band_eV": 1.32, "below_conduction_band_eV": 0.43}], "formation_energy_with_fermi_level_at_valence_band_top_eV": {"0": 2.43, "-1": 3.21, "-2": 4.53, "-3": 6.39}, "formation_energy_with_fermi_level_in_mid_gap_eV": 2.34, "growth_for_these_energies": {"favours_the_defect": "most", "chemical_potentials_from_elements_at_0_K_eV": {"Ni": -1.14, "Ga": 0.0}, "in_equilibrium_with": ["the phases into which the crystal would decompose, in its place", "elemental Ga", "elemental Si", "solid Ni₂GaSi₃ from our own calculations"]}, "unpaired_electrons": {"0": 1, "-1": null, "-2": 1}, "capture_of_a_carrier": {"charge_before": 0, "captures": "electron", "zero_phonon_line_eV": 0.97, "relaxation_energy_eV": 0.16, "mean_phonon_energy_meV": 24, "huang_rhys_factor": 6.9, "classical_barrier_to_nonradiative_capture_eV": 0.99, "emission_peak_if_radiative_eV": 0.81, "emission_width_at_300_K_eV": 0.22}}, "structure": {"cell": {"a": 5.679, "c": 11.481}, "sites": [["Ga", "8d", 0.2233, 0.25, 0.125], ["Si", "4a", 0, 0, 0], ["Se", "4b", 0, 0, 0.5]], "relaxed_in": "r²SCAN", "starting_structure": "a calculated one from the Alexandria database"}, "ground_state": {"method": "r²SCAN", "program": "our DFT code", "energy_above_hull_meV_per_atom": 37, "magnetic_order": "none"}, "notes_on_the_results": {"notes": ["Aligned by the mean electrostatic potential, HSE06's valence-band top lies 0.19 eV below r²SCAN's, and its conduction-band bottom 0.19 eV above r²SCAN's, whose gap is 1.38 eV with the supercell's settings. Unless it is said below, a deep level stays put while those edges move, so its depth changes by that edge's shift.", "At a charge of −1, it has 2 Si at 2.20 Å and 2 Se at 2.36 Å, where Ga had 2 Si at 2.38 Å and 2 Se at 2.56 Å, and lies 0.3 Å off the site. At a charge of −2, with one unpaired electron and 60% of the atoms' spin on one Ni, it has 2 Si at 2.20 Å and 2 Se at 2.36 Å, where Ga had 2 Si at 2.38 Å and 2 Se at 2.56 Å, and lies 0.3 Å off the site. At a charge of 0, with one unpaired electron and 75% of the atoms' spin on one Ni, it has 2 Si at 2.25 Å and 2 Se at 2.36 Å, where Ga had 2 Si at 2.38 Å and 2 Se at 2.56 Å, and lies 0.3 Å off the site. At a charge of +1, it has 2 Si at 2.26 Å and 2 Se at 2.33 Å, where Ga had 2 Si at 2.38 Å and 2 Se at 2.56 Å, and lies 0.3 Å off the site.", "These energies put the crystal 37 meV per atom above its competing phases of other formulas, so it is taken as level with them, which narrows the chemical potentials' range or fixes them.", "At a charge of 0 the defect can capture an electron from the conduction-band bottom, which frees 0.97 eV. The atoms then move, by 1.9 amu^½ Å in mass-weighted distance, and give 0.16 eV to phonons, so the emission peaks at 0.81 eV. Of that relaxation, 0.05 eV is the correction for the cell's size, mostly for the ions' polarisation beyond it. The motion and its forces are only those within the cell. By the forces that set off that motion, the phonons' mean energy is 24 meV, and so the Huang–Rhys factor is 6.9. That makes the band 0.15 eV wide at half its height in the cold, and 0.22 eV at 300 K. The two states' parabolas cross 0.99 eV up, which is the classical barrier to capture without light. Any error in HSE06's gap passes into these energies. Stiff modes rule the phonons' mean energy, so the Huang–Rhys factor is a lower bound. This isn't the light of a transition within Ni's own d or f shells, which wasn't calculated. In our tests in GaN, this method's emission peaks were 0.15 to 0.9 eV too low.", "Where Ni has a partly filled d or f shell, its levels are less sure, since r²SCAN misplaces such a shell. The spin isn't settled, since with two unpaired electrons the charge of +1 lies only about 0.10 eV higher than with none; and with two unpaired electrons the charge of −1 lies only about 0.01 eV higher than with none.", "The energy at a charge of +1 turns on whether one of its orbitals shifts with a band edge from r²SCAN to HSE06, so neither that nor its levels are settled. Whether a charge more positive than 0 is stable isn't known, since that turns on an energy that this method can't give.", "These numbers aren't settled, and are only for information. With the Fermi level at the valence-band top, the formation energy came out at 2.35 eV at a charge of +1. Counted from the valence-band top, the runs put the level (+1/0) at 0.09 eV."]}, "run_times": {"this_property": ["Our DFT code, r²SCAN single point (8 atoms, 75 k-points): 6 s on 4 vCPUs (AMD EPYC).", "Our DFT code, HSE06 single point with band energies (8 atoms, 75 k-points, bands at 2 k-points): 37 s on 16 vCPUs (AMD EPYC).", "Our DFT code, r²SCAN single point with band energies (8 atoms, 5×5×5 k-mesh, bands at 4 k-points): 9 s on 4 vCPUs (AMD EPYC).", "Our DFT code, r²SCAN DFPT Γ-point phonons, permittivity and Born charges with their ground state (8 atoms, 147 k-points, further k-points of its own for the field's response): 42 s on 16 vCPUs (AMD EPYC).", "pydefect, finite-size charge corrections, 28 runs: 2 to 3 s each on 4 vCPUs (AMD EPYC), summing to 59 s.", "Its runs, timed or not, include those on the perfect crystal, and any on an element, but not those behind its hull of competing phases."]}}